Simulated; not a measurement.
{"formula": "Hf2FeB2", "space_group": "Cmmm", "property": "electric field gradients and quadrupole couplings", "method": {"name": "r²SCAN", "program": "dft", "known_error": "In our tests on 74 crystals, none a known magnet or with a U, 83 quadrupole couplings lay typically 10% from the measured ones, but small ones can be far off, and in four salts with nearly degenerate d orbitals Fe's Mössbauer splittings were mostly 1.6 to 3 times too large."}, "notes": ["The gradients are for atoms at rest. Vzz is the tensor's principal value of largest size. A coupling is the size of eQVzz/h, for the isotope's tabulated quadrupole moment Q (Stone, IAEA, INDC(NDS)-0833, 2021).", "Spin–orbit coupling is left out, which can move the gradients at and beside Hf. In our tests it moved some heavy elements' by next to nothing, and Bi's in Bi₂Se₃ by over half.", "The gradients are those of the magnetic state, whose order, uneven filling of the orbitals or slight distortion can give a site a gradient or an asymmetry that the structure's symmetry forbids. Where it makes a site's atoms differ, the largest is given. An NQR line leaves out the hyperfine field of that order, which would split it.", "The remaining notes are on the crystal's structure and ground state.", "r²SCAN puts the magnetic metals Cr, Fe and Co too low in energy beside many of their compounds, so one that has been made can seem unstable, most of all where that element is among its competing phases.", "r²SCAN can give a metal moments that are too large, or that the real one lacks, and can choose the wrong order."], "caution": "Some of these results are doubtful; see the notes after them.", "values": {"sites": {"Hf": {"Vzz_1e21_V_per_m2": -5.68, "asymmetry": 0.01, "isotope": "177Hf", "quadrupole_coupling_size_MHz": 463, "highest_NQR_line_MHz": 99.2}, "Fe": {"Vzz_1e21_V_per_m2": 1.37, "asymmetry": 0.01}, "B": {"Vzz_1e21_V_per_m2": -0.15, "asymmetry": 0.21, "Vzz_axis": "along c", "isotope": "11B", "quadrupole_coupling_size_MHz": 0.152, "highest_NQR_line_MHz": 0.077}}}, "structure": {"cell": {"a": 3.164, "b": 11.563, "c": 3.373}, "sites": [["Hf", "4i", 0, 0.1318, 0], ["Fe", "2c", 0.5, 0, 0.5], ["B", "4j", 0, 0.2908, 0.5]], "relaxed_in": "r²SCAN", "starting_structure": "a calculated one from the Open Quantum Materials Database"}, "ground_state": {"method": "r²SCAN", "program": "dft", "energy_above_hull_meV_per_atom": 76, "magnetic_order": "antiferromagnetic"}, "notes_on_the_results": {"notes": ["By Löwdin's projections, B's p orbital along the axis of Vzz holds 0.94 electrons, and the two across it 0.89 each on average. These counts move charge from anions to cations, so they compare only between sites with like neighbours, and to about 0.03 electron. In our tests an imbalance of under 0.2 electron followed the gradient poorly.", "At Hf and Fe, a coarser mesh of k-points may change the gradient by up to a quarter, or by 0.04 × 10²¹ V/m² where it is small."]}, "run_times": {"this_property": ["r²SCAN single point with electric field gradients, 2 runs (10 atoms, spin-polarised): 54 s (1,456 k-points) and 69 s (3,060 k-points) on 16 vCPUs (AMD EPYC).", "r²SCAN single point (10 atoms, 864 k-points, spin-polarised): 48 s on 16 vCPUs (AMD EPYC).", "Together these used 46 vCPU-minutes."]}}